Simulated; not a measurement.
{"formula": "Y6SiSe2S3", "space_group": "C2/m", "property": "relaxed structure and formation energy", "method": {"name": "r²SCAN", "program": "dft", "known_error": "On compounds other than oxides and halides in our tests, it missed measured formation enthalpies by 0.06 eV per atom and volumes by 1.6% on average. Its competing phases and elements may have used one too. Put on one zero, their energies agreed within 0.13 meV per atom in nine of ten, but about one magnetic run in fifty ended in another state."}, "notes": ["A learned potential took the relaxation's first steps, and DFT finished it. No distortion of lower symmetry was looked for, except any that an order of spins or orbitals brings, so the crystal may be unstable against one.", "The hull is built from a list of measured and predicted phases of these elements, in the same method. Most of those were relaxed by a learned potential and then loosely by DFT, which in a few left the potential's cell as it was.", "In our tests the cohesive energies of 22 transition metals missed by 0.4 eV per atom on average, and a compound carries its elements' errors in proportion.", "The states at the Fermi level are averaged over about 0.1 eV.", "A label such as Y1 counts that element's sites, in the structure's order.", "The formation energy is relative to hcp Y (ferromagnetic in r²SCAN, unlike the real metal; the moments lower that metal by about 40 meV per Y atom), diamond Si, trigonal Se and orthorhombic S₈.", "Our list of phases has no other structure of this formula, so none was compared."], "values": {"formation_energy_eV_per_atom": -2.009, "energy_above_hull_meV_per_atom": 9, "cohesive_energy_eV_per_atom": 5.62, "band_gap_eV": 0.0, "states_at_fermi_level_per_eV_per_atom": 0.34, "unenhanced_sommerfeld_coefficient_mJ_per_K2_per_mol_of_atoms": 0.81, "density_g_per_cm3": 4.96, "volume_Å3_per_atom": 22.78, "magnetic_order": "none", "dimensions_of_bonding": 3, "is_polar": false, "nearest_neighbours_Å": {"Y–S": 2.77, "Y–Si": 2.78, "Y–Se": 2.9}, "neighbours": {"Y1": "1 Si at 2.78 Å, 3 S (2 at 2.80 and 1 at 2.89 Å) and 2 Se at 2.90 Å", "Y2": "3 S (2 at 2.77 and 1 at 2.85 Å), 1 Si at 2.79 Å and 2 Se at 2.90 and 2.91 Å", "Si": "6 Y (2 at 2.78 and 4 at 2.79 Å) [octahedron]", "Se": "6 Y (4 at 2.90 and 2 at 2.91 Å)", "S1": "6 Y (4 at 2.77 and 2 at 2.89 Å)", "S2": "6 Y (2 at 2.77, 2 at 2.80 and 2 at 2.85 Å)"}, "shortest_distances_of_other_pairs_Å": {"Y–Y": 3.81}, "lowest_mixture_of_other_formulas": [{"formula": "Y6SiSe3S2", "space_group": "C2/m", "share_of_atoms": 0.667, "formation_energy_eV_per_atom": -1.984, "structure_is_from": "Alexandria"}, {"formula": "Y6SiS5", "space_group": "C2/m", "share_of_atoms": 0.333, "formation_energy_eV_per_atom": -2.087, "structure_is_from": "Alexandria"}], "energy_above_that_mixture_meV_per_atom": 9}, "structure": {"cell": {"a": 6.964, "b": 12.059, "c": 6.908, "beta": 109.57}, "sites": [["Y", "4i", 0.2337, 0, 0.7427], ["Y", "8j", 0.2455, 0.1598, 0.2576], ["Si", "2a", 0, 0, 0], ["Se", "4g", 0, 0.3336, 0], ["S", "2d", 0, 0.5, 0.5], ["S", "4h", 0, 0.1706, 0.5]], "relaxed_in": "r²SCAN", "before_relaxation": {"source": "a calculated one from the Alexandria database", "space_group": "C2/m", "cell": {"a": 6.973, "b": 12.078, "c": 6.939, "beta": 109.57}, "sites": [["Y", "4i", 0.2337, 0, 0.7421], ["Y", "8j", 0.2459, 0.1597, 0.2593], ["Si", "2a", 0, 0, 0], ["Se", "4g", 0, 0.3334, 0], ["S", "2d", 0, 0.5, 0.5], ["S", "4h", 0, 0.1702, 0.5]]}}, "notes_on_the_results": {"notes": ["Through its 2 Se and 3 S, each Y shares edges with 8 Y, and corners with 9 Y (Y–S/Se–Y 87 to 180°). That count leaves out Si.", "No lower state came from starting with parallel spins."]}, "run_times": {"relaxation_and_ground_state": ["The learned potential PET-MAD, first guess at the structure, which DFT may not use (12 atoms): 9 s on 4 vCPUs (Intel Xeon).", "r²SCAN single point, 2 runs (12 atoms): 14 s (36 k-points, spin-polarised) and 16 s (5×5×5 k-mesh, light settings) on 4 vCPUs (AMD EPYC).", "r²SCAN single point, 3 runs (12 atoms): from 9 s (5×5×5 k-mesh, spin-polarised, light settings) to 13 s (7×7×7 k-mesh) on 16 vCPUs (AMD EPYC), summing to 31 s.", "r²SCAN relaxation (12 atoms, 135 k-points, 4 steps): 13 s on 16 vCPUs (AMD EPYC).", "r²SCAN single point with band energies (12 atoms, 192 k-points, bands at 272 k-points): 20 s on 16 vCPUs (AMD EPYC).", "Together these used 20 vCPU-minutes."]}}